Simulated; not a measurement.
{"formula": "Lu0.75Sc0.25VO4", "space_group": "I4_1/amd", "property": "random alloy", "of": {"alloy": "Lu1-xScxVO4", "x": 0.25}, "method": {"name": "r²SCAN on a special quasirandom cell of 96 atoms, at 0 K and without the entropy of mixing; the gap is HSE06's without spin–orbit coupling, self-consistent on one k-point, plus what a dense mesh adds in the end members, and with degenerate band edges averaged", "program": "The DFT code, and icet 4.0 for the arrangement"}, "notes": ["In our tests two codes' mixing energies differed by up to 1.3 meV per atom, which here would be 0.04 eV in the interaction parameter.", "The cell holds only 4 Sc atoms, so it is a rough stand-in for a random alloy, above all for the bowing.", "The distances are means over each shared site's 8 nearest atoms.", "The formation energy is relative to hcp Lu (ferromagnetic in r²SCAN, unlike the real metal; the moments lower that metal by about 25 meV per Lu atom), hcp Sc (ferromagnetic in r²SCAN, unlike the real metal; the moments lower that metal by about 40 meV per Sc atom), bcc V and O₂ molecules."], "values": {"band_gap_eV": 4.38, "band_gap_with_spin_orbit_eV": 4.38, "gap_type": "direct", "valence_top_at": "Γ", "conduction_bottom_at": "Γ", "bowing_at_this_x_eV": 0.1, "end_members_gaps_in_this_structure_eV": {"LuVO4": 4.48, "ScVO4": 4.16}, "mixing_energy_meV_per_atom": 2.8, "interaction_parameter_eV_per_shared_site": 0.091, "formation_energy_eV_per_atom": -3.218, "density_g_per_cm3": 5.7, "volume_Å3_per_atom": 12.49, "volume_above_vegards_law_percent": 0.1, "mean_nearest_neighbour_distances_Å": {"Lu–O": 2.32, "Sc–O": 2.26}}, "structure": {"origin_choice": 2, "cell": {"a": 6.959, "c": 6.19}, "sites": [[{"Lu": 0.75, "Sc": 0.25}, "4a", 0, 0.75, 0.125], ["V", "4b", 0, 0.25, 0.375], ["O", "16h", 0, 0.0617, 0.1989]], "relaxed_in": "r²SCAN", "starting_structure": "one between the relaxed LuVO4 and ScVO4, both begun in the structure of LuVO4, which is a measured one from the Crystallography Open Database"}, "ground_state": {"method": "r²SCAN", "program": "dft", "energy_above_hull_meV_per_atom": 3}, "notes_on_the_results": {"notes": ["The structure is the supercell's average, in LuVO4's symmetry, and the atoms lie up to 0.09 Å from its sites. A learned potential took the relaxation's first steps, and DFT finished it."], "on_the_method": {"known_error": "In our tests on 35 oxides of early transition metals to which it gave over 4 eV, HSE06's gap was always wider than the measured one, mostly an edge of absorption, by 1.0 eV on average."}}, "run_times": {"this_property": ["r²SCAN single point, 2 runs (12 atoms): 7 s (4×4×4 k-mesh, spin-polarised) and 7 s (256 k-points) on 4 vCPUs.", "r²SCAN relaxation (12 atoms, 4×4×4 k-mesh, 5 steps): 8 s on 4 vCPUs (AMD EPYC 9R45).", "r²SCAN single point with band energies, 2 runs (12 atoms, 4×4×4 k-mesh): 4 s (bands at 4 k-points) and 6 s (bands at 60 k-points) on 4 vCPUs (AMD EPYC).", "The learned potential PET-OMat, first guess at the structure, which DFT may not use (12 atoms): 9 s on 4 vCPUs (AMD EPYC).", "r²SCAN single point, 4 runs (12 atoms): from 6 s (4×4×4 k-mesh) to 10 s (256 k-points) on 4 vCPUs (AMD EPYC), summing to 31 s.", "r²SCAN relaxation (12 atoms, 4×4×4 k-mesh, 6 steps): 9 s on 4 vCPUs (AMD EPYC).", "r²SCAN relaxation (96 atoms, 2×2×2 k-mesh, 4 steps): 46 s on 16 vCPUs (AMD EPYC).", "r²SCAN single point with band energies, 5 runs: from 5 s (12 atoms, 2×2×2 k-mesh, bands at 1 k-point) to 33 s (96 atoms, 1 k-point, bands at 1 k-point) on 4 vCPUs (AMD EPYC), summing to 60 s.", "The learned potential PET-MAD, relaxations of the shaken end members, with the choice of their supercell (96 atoms): 54 s on 4 vCPUs (AMD EPYC).", "HSE06 single point with band energies, 4 runs (12 atoms, bands at 1 k-point): from 7 s (32 k-points) to 12 s (2×2×2 k-mesh) on 16 vCPUs (AMD EPYC), summing to 39 s.", "icet and the learned potential PET-MAD, search for a special quasirandom structure, and its relaxation to start DFT from (96 atoms): 57 s on 4 vCPUs (AMD EPYC).", "r²SCAN+SOC single point with band energies, 2 runs (12 atoms, 2×2×2 k-mesh, bands at 1 k-point): 7 to 8 s each on 4 vCPUs (AMD EPYC).", "HSE06 single point with unfolded bands (96 atoms, 1 k-point, bands at 1 k-point): 11 min on 16 vCPUs (AMD EPYC).", "Together these used 3.7 vCPU-hours.", "Its runs, timed or not, include those on its pure end members."]}}